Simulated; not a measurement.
{"formula": "Bi6TeO12", "space_group": "R-3", "property": "electronic permittivity and Born charges", "method": {"name": "HSE06 perturbation theory, with the ions held, on the structure from r²SCAN", "program": "dft", "known_error": "In our tests of HSE06 on 19 crystals without moments, the electronic permittivity was typically 2% from the measured one, and at worst 35% too low."}, "notes": ["The indices and the reflectance, at normal incidence, hold well below the gap and above the vibrations, and the polarisability is by Clausius and Mossotti's relation. A single permittivity is a mean over directions, and the single index and the reflectance follow from the mean electronic permittivity. The principal indices are listed lowest first, and the birefringence is their spread.", "Tensors have x along a and y in the plane of a and b, and a Born tensor is that of the atom at its site's listed position, with a row for each direction of the field. An element's sites are numbered in the structure's order.", "The structure's stability wasn't tested in HSE06.", "The values leave out spin–orbit coupling.", "The remaining notes are on the crystal's structure and ground state.", "With spin–orbit coupling a gap in r²SCAN is usually too narrow, so it needn't be nearer the real one than the gap without."], "values": {"electronic_permittivity": 5.12, "refractive_index": 2.26, "principal_refractive_indices": [2.223, 2.223, 2.341], "birefringence": 0.118, "reflectance_below_the_gap": 0.15, "electronic_polarisability_Å3_per_formula_unit": 41.1, "electronic_permittivity_tensor": [[4.94, 0, 0], [0, 4.94, 0], [0, 0, 5.48]], "born_charges_e": [{"site": "Bi", "mean": 4.33, "tensor": [[4.48, 0.09, -0.32], [0.04, 3.73, 0.36], [-0.15, 0.31, 4.78]]}, {"site": "Te", "mean": 6.03, "tensor": [[6.05, -0.22, 0], [0.22, 6.05, 0], [0, 0, 5.98]]}, {"site": "O1", "mean": -2.6, "tensor": [[-1.81, 0.35, -0.16], [0.23, -2.54, 0.47], [-0.36, 1.02, -3.45]]}, {"site": "O2", "mean": -2.74, "tensor": [[-3.41, -0.64, 0.03], [-0.54, -2.47, 0.03], [0.08, -0.3, -2.32]]}]}, "structure": {"cell": {"a": 10.501, "c": 9.341}, "sites": [["Bi", "18f", 0.0459, 0.236, 0.6573], ["Te", "3a", 0, 0, 0], ["O", "18f", 0.0413, 0.1704, 0.8846], ["O", "18f", 0.0386, 0.1999, 0.3895]], "relaxed_in": "r²SCAN", "starting_structure": "a calculated one from the Open Quantum Materials Database"}, "ground_state": {"method": "r²SCAN", "program": "dft", "energy_above_hull_meV_per_atom": 12, "magnetic_order": "none"}, "notes_on_the_results": {"notes": ["The remaining notes are on the crystal's structure and ground state.", "Without spin–orbit coupling, a wide gap in r²SCAN of an oxide of Bi is typically within about 10% of the measured edge of absorption."]}, "run_times": {"this_property": ["HSE06 single point (19 atoms, 3×3×3 k-mesh): 49 s on 16 vCPUs (Intel Xeon).", "HSE06 DFPT permittivity and Born charges with their ground state (19 atoms, 3×3×3 k-mesh): 4.5 min on 16 vCPUs (AMD EPYC).", "Together these used 85 vCPU-minutes."]}}